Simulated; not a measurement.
{"formula": "Ba3InSe4Br", "space_group": "I4/mcm", "property": "point defect", "of": {"defect": "Ba on In's site"}, "method": {"name": "HSE06 supercell at one k-point, with the atoms held where r²SCAN+rVV10 left them after a search in PBEsol, and corrected for its size", "program": "VASP 6.6.1, with our DFT code for the band gap and the permittivities, and pydefect 0.10.1 for the correction", "known_error": "This sort of defect wasn't checked systematically, but donors' levels deeper than 0.1 eV were 0.3 eV from measured ones on average, and anion vacancies' 0.5 eV; it binds localised holes less deeply than our study in r²SCAN, by up to 2 eV in the widest gaps."}, "notes": ["Charges from +3 to −1 were calculated, in a supercell of 54 atoms whose images lie 9.7 Å apart. There, at one mean-value k-point, away from Γ, VASP relaxed 16 defect structures with PBEsol, and then, with r²SCAN+rVV10, the best at each charge that the defect held. A relaxation stops, often at its first step in the second functional, once it is predicted to gain under 4 meV more in the first or 8 meV in the second, and that gain is counted. One that runs out of steps may have up to 50 meV left. The size correction (after Kumagai and Oba) uses a static permittivity of 16 to 20 by axis.", "VASP then ran HSE06 on six of the defect's structures and on the perfect cell, with the atoms held. Those are the states that were stable in r²SCAN or might become so, and the hybrid hasn't tested any other charge. The valence-band top is the perfect cell's highest level, moved by r²SCAN's step from its k-point to the true top, and the gap of 3.1 eV is HSE06's by our DFT code.", "This Ba has no valence electron left to give once the defect's charge is −1, so at +1 and +3 the further holes are on the host's atoms. Only the nearest neighbours are listed, so longer bonds may be left out.", "The remaining notes are on the crystal's structure and ground state.", "The gap in r²SCAN+rVV10 is typically 20 to 30% too narrow, by our tests."], "caution": "Some of these results are doubtful; see the notes after them.", "structure": {"cell": {"a": 8.663, "c": 14.992}, "sites": [["Ba", "4a", 0, 0, 0.25], ["Ba", "8h", 0.1506, 0.6506, 0], ["In", "4b", 0, 0.5, 0.25], ["Se", "16l", 0.1614, 0.6614, 0.3578], ["Br", "4c", 0, 0, 0]], "relaxed_in": "r²SCAN+rVV10", "starting_structure": "a calculated one from the Open Quantum Materials Database"}, "values": {"host_band_gap_eV": 3.15, "stable_charges": [3, 1, -1], "transition_levels": [{"charges": "+3/+1", "above_valence_band_eV": 0.62, "below_conduction_band_eV": 2.53}, {"charges": "+1/-1", "above_valence_band_eV": 1.0, "below_conduction_band_eV": 2.15}]}, "ground_state": {"method": "r²SCAN+rVV10", "program": "our DFT code", "energy_above_hull_meV_per_atom": 0, "magnetic_order": "none"}, "notes_on_the_results": {"notes": ["As the Fermi level rises through the gap, the defect's charge goes from +3 to +1, then −1. (+3/+1) lies 0.62 eV above the valence-band top and 2.53 eV below the conduction-band bottom. It takes more than one electron at once (negative U), and there the charge +2 lies 0.30 eV higher. (+1/−1) lies 1.00 eV above the valence-band top and 2.15 eV below the conduction-band bottom. It takes more than one electron at once (negative U), and there the charge 0 lies 0.24 eV higher.", "Counting from the valence-band top, the study from r²SCAN+rVV10's energies, in the same gap, has (+3/+1) at 0.47 eV; (+1/0) unsettled at 0.64 eV; (0/−1) at 1.05 eV. That study's energy at a charge of 0 isn't plain r²SCAN's, whose self-interaction tends to spread a carrier. The trapped hole's energy is taken from its orbital, as calculated in the same structure without that carrier.", "At a charge of −1, it has 4 Se at 2.90 to 2.95 Å, where In had 4 Se at 2.55 Å. At a charge of +1, it has 5 Se at 2.94 to 3.57 Å, where In had 4 Se at 2.55 Å, and lies 0.6 Å off the site, and one Se atom has moved 1.4 Å away from the defect's site, and two Se have formed a bond of 2.42 Å. At a charge of +3, it has 6 Se at 2.91 to 3.38 Å, where In had 4 Se at 2.55 Å, and lies 0.9 Å off the site, and 3 Se atoms have moved 1.0 to 1.2 Å off their sites, and two Se have formed a bond of 2.39 Å.", "With self-interaction taken out, the study in r²SCAN traps a hole 1.05 eV from the valence-band top, at a charge of 0. Methods can differ by half an eV or more on such a carrier, even on one structure.", "At a charge of +3 at least one starting structure didn't settle, or rearranged the whole cell, and is left out.", "In the study in r²SCAN, the last hole at a charge of +3 is bound hardly more deeply, if at all, than one that traps itself in the perfect crystal, which gains 0.37 eV with its self-interaction avoided. So it may belong or pass to the host, and that charge may not be stable. HSE06 often makes so wide a gap too narrow, by a few tenths of an eV or, in the widest, by over 2 eV, so levels may lie further from one edge or both than is given, and one just inside the true gap may be missed."]}, "run_times": {"this_property": ["Our DFT code, r²SCAN single point, 2 runs (18 atoms): 13 s (16 k-points) and 21 s (75 k-points) on 4 vCPUs (AMD EPYC).", "Our DFT code, r²SCAN single point with band energies (18 atoms, 16 k-points, bands at 37 k-points): 15 s on 16 vCPUs (AMD EPYC).", "Our DFT code, r²SCAN single point with band energies, 2 runs (18 atoms, 16 k-points): 19 s (bands at 6 k-points) and 26 s (bands at 13 k-points) on 4 vCPUs (AMD EPYC).", "Our DFT code, HSE06 single point with band energies (18 atoms, 16 k-points, bands at 2 k-points): 2.0 min on 16 vCPUs (Intel Xeon).", "Our DFT code, r²SCAN single point with band energies (18 atoms, 32 k-points, bands at 4 k-points): 9 s on 4 vCPUs (AMD EPYC).", "Our DFT code, r²SCAN DFPT Γ-point phonons, permittivity and Born charges with their ground state (18 atoms, 32 k-points, further k-points of its own for the field's response): 92 s on 16 vCPUs (Intel Xeon).", "pydefect, finite-size charge corrections, 30 runs: 2 to 4 s each on 4 vCPUs (AMD EPYC), summing to 81 s.", "Its runs, timed or not, include those on the perfect crystal, and the semilocal search for the defect's structures."]}}